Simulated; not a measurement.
{"formula": "Fe3Rh3Pt2", "space_group": "Pmmm", "property": "relaxed structure and formation energy", "method": {"name": "r²SCAN", "program": "dft", "known_error": "On magnetic metals in our tests, it missed measured formation enthalpies by 0.08 eV per atom and volumes by 2% on average. Its competing phases and elements may have used any of our builds. Put on one zero, their energies agreed within 0.13 meV per atom in nine of ten, but about one magnetic run in fifty ended in another state."}, "notes": ["A learned potential took the relaxation's first steps, and DFT finished it. No distortion of lower symmetry was looked for, except any that an order of spins or orbitals brings, so the crystal may be unstable against one.", "The values with spin–orbit coupling rest on a further run, with no atom moved and the spins started along c. All the others leave it out.", "The hull is built from a list of measured and predicted phases of these elements, in the same method. Most of those were relaxed by a learned potential and then loosely by DFT, which in a few left the potential's cell as it was.", "In our tests the cohesive energies of 22 transition metals missed by 0.4 eV per atom on average, and a compound carries its elements' errors in proportion.", "The states at the Fermi level are averaged over about 0.1 eV.", "A label such as Fe1 counts that element's sites, in the structure's order.", "The formation energy is relative to ferromagnetic bcc Fe, fcc Rh and fcc Pt.", "Our list of phases has no other structure of this formula, so none was compared.", "r²SCAN puts the magnetic metals Cr, Fe and Co too low in energy beside many of their compounds, so one that has been made can seem unstable, most of all where that element is among its competing phases. In our tests, the formation energies of CoSb, Co₂P, Zr₂Co, HfCo₂, FeGe, FeSi and Cr₃Si lay about 0.1 to 0.2 eV per atom above measured ones, but those of Pt's alloys with Cr or Fe (CrPt₃, FePt, FePt₃ and Fe₃Pt) lay about as far below.", "r²SCAN can give a metal moments that are too large, or that the real one lacks, and can choose the wrong order."], "caution": "Some of these results are doubtful; see the notes after them.", "values": {"formation_energy_eV_per_atom": -0.211, "energy_above_hull_meV_per_atom": 41, "cohesive_energy_eV_per_atom": 5.42, "band_gap_eV": 0.0, "states_at_fermi_level_per_eV_per_atom": 0.65, "unenhanced_sommerfeld_coefficient_mJ_per_K2_per_mol_of_atoms": 1.54, "density_g_per_cm3": 13.14, "volume_Å3_per_atom": 13.69, "magnetic_order": "ferrimagnetic", "kind_of_order_is_decided_in_this_method": true, "net_moment_μB_per_formula_unit": 3.21, "formation_energy_with_spin_orbit_eV_per_atom": -0.207, "band_gap_with_spin_orbit_eV": 0.0, "states_at_fermi_level_with_spin_orbit_per_eV_per_atom": 0.71, "dimensions_of_bonding": 3, "is_polar": false, "nearest_neighbours_Å": {"Fe–Rh": 2.61, "Fe–Pt": 2.63, "Rh–Pt": 2.7}, "neighbours": {"Fe1": "4 Rh at 2.61 Å, 4 Pt at 2.63 Å and 4 Fe at 2.73 Å [cuboctahedron]", "Fe2": "4 Pt at 2.70 Å and 8 Rh (4 at 2.71 and 4 at 2.73 Å) [cuboctahedron]", "Fe3": "4 Rh at 2.61 Å, 4 Pt at 2.63 Å and 4 Fe at 2.73 Å [cuboctahedron]", "Rh1": "4 Pt at 2.70 Å, 4 Rh at 2.72 Å and 4 Fe at 2.73 Å [cuboctahedron]", "Rh2": "6 Fe (4 at 2.61 and 2 at 2.71 Å), 2 Rh at 2.72 Å and 4 Pt at 2.73 Å [cuboctahedron]", "Pt": "6 Fe (4 at 2.63 and 2 at 2.70 Å) and 6 Rh (2 at 2.70 and 4 at 2.73 Å) [cuboctahedron]"}, "shortest_distances_of_other_pairs_Å": {"Pt–Pt": 3.56}, "lowest_mixture_of_other_formulas": [{"formula": "FeRh", "space_group": "Pm-3m", "share_of_atoms": 0.5, "formation_energy_eV_per_atom": -0.235, "structure_is_from": "the Materials Project"}, {"formula": "FeRhPt2", "space_group": "P4/mmm", "share_of_atoms": 0.5, "formation_energy_eV_per_atom": -0.27, "structure_is_from": "OQMD"}], "energy_above_that_mixture_meV_per_atom": 41}, "structure": {"cell": {"a": 3.859, "b": 3.873, "c": 7.326}, "sites": [["Fe", "1a", 0, 0, 0], ["Fe", "1c", 0, 0, 0.5], ["Fe", "1f", 0.5, 0.5, 0], ["Rh", "1h", 0.5, 0.5, 0.5], ["Rh", "2s", 0.5, 0, 0.2398], ["Pt", "2r", 0, 0.5, 0.2431]], "relaxed_in": "r²SCAN", "before_relaxation": {"source": "a calculated one from the Alexandria database", "space_group": "Pmmm", "cell": {"a": 3.833, "b": 3.84, "c": 7.542}, "sites": [["Fe", "1a", 0, 0, 0], ["Fe", "1c", 0, 0, 0.5], ["Fe", "1f", 0.5, 0.5, 0], ["Rh", "1h", 0.5, 0.5, 0.5], ["Rh", "2s", 0.5, 0, 0.2446], ["Pt", "2r", 0, 0.5, 0.2446]]}}, "notes_on_the_results": {"notes": ["Against the structure on which the magnetic orders were first compared, the lowest one's relaxation strains the crystal by up to 2.0% and shifts atoms by up to 0.04 Å."]}, "run_times": {"relaxation_and_ground_state": ["The learned potential PET-OMat, first guess at the structure, which DFT may not use (8 atoms): 7 s on 4 vCPUs (AMD EPYC).", "r²SCAN single point, 10 runs (8 atoms): from 15 s (72 k-points, spin-polarised) to 24 s (400 k-points, spin-polarised, light settings) on 4 vCPUs (AMD EPYC), summing to 3.4 min.", "r²SCAN single point, 13 runs (spin-polarised): from 14 s (8 atoms, 810 k-points) to 28 s (16 atoms, 224 k-points, light settings) on 16 vCPUs (AMD EPYC), summing to 4.1 min.", "r²SCAN relaxation, 6 runs (spin-polarised): from 12 s (8 atoms, 392 k-points, 5 steps) to 38 s (16 atoms, 192 k-points, 6 steps) on 16 vCPUs, summing to 2.0 min.", "r²SCAN single point with band energies (8 atoms, 810 k-points, bands at 352 k-points, spin-polarised): 19 s on 16 vCPUs (AMD EPYC).", "r²SCAN single point with density of states (8 atoms, 160 k-points, 1,280-point k-mesh for the density of states, spin-polarised): 15 s on 16 vCPUs (AMD EPYC).", "r²SCAN+SOC single point with density of states (8 atoms, 160 k-points, 1,280-point k-mesh for the density of states): 40 s on 16 vCPUs (Intel Xeon).", "Together these used 2.2 vCPU-hours."]}}